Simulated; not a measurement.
{"formula": "Ag3Sb", "space_group": "Pmm2", "property": "surface energy and work function", "of": {"face": "(0 0 1)", "terminations": ["Sb, with Ag at 0.93 Å beneath it as cut", "Ag, with Ag at 0.73 Å and Ag at 2.43 Å beneath it as cut"]}, "method": {"name": "r²SCAN on a slab", "program": "dft", "known_error": "In our r²SCAN tests, work functions were 0.2 eV too low on average and up to 0.7 (37 faces of 16 crystals), and five elements' mean surface energies within 21% of measurement; compounds' are untested."}, "notes": ["The surface stress is rough: in our test on one face of a metal, it went from 0.8 to 1.9 N/m with the mesh and the thickness.", "The cut breaks 26.2 Ag–Sb (2.95 to 3.02 Å) and 13.1 Ag–Ag (3.18 Å) bonds per nm², for the two new faces together.", "The slab's two sides differ, so its energy and stress are their means, and any pair of numbers is in the order of the terminations.", "The slab is bare and stoichiometric. A learned potential (PET-OMat) chose its cut and starting positions, from which r²SCAN relaxed it, with its middle held. A reconstruction may have been missed, and no other thickness was tried.", "The values leave out spin–orbit coupling.", "The remaining notes are on the crystal's structure and ground state.", "A real form can lie above another if it is made at high pressure or temperature. DFT can also misrank two forms, as r²SCAN puts rutile above anatase, and hcp Co above bcc."], "values": {"mean_surface_energy_J_per_m2": 0.57, "work_function_eV": [4.44, 4.47], "mean_tensile_surface_stress_averaged_over_directions_N_per_m": 1.6, "outer_atoms_move_out_from_slab_middle_A": [{"Sb": -0.16}, {"Ag": -0.08}]}, "structure": {"cell": {"a": 3.261, "b": 4.681, "c": 5.165}, "sites": [["Ag", "1a", 0, 0, 0], ["Ag", "1b", 0, 0.5, 0.329], ["Ag", "1c", 0.5, 0, 0.4712], ["Sb", "1d", 0.5, 0.5, 0.82]], "relaxed_in": "r²SCAN", "starting_structure": "a calculated one from the Materials Project", "slab": {"atoms": 12, "thickness_A": 15.5, "surface_cell": {"a": 3.26, "b": 4.68, "gamma": 90.0}}}, "ground_state": {"method": "r²SCAN", "program": "dft", "energy_above_hull_meV_per_atom": 115, "magnetic_order": "none"}, "notes_on_the_results": {"notes": ["Another cut of this face gives 0.46 J/m², as the mean of its two sides.", "The remaining notes are on the crystal's structure and ground state.", "Another structure of this formula, a measured one (COD 1510041) in space group Pmmn, lies 70 meV per atom below the crystal."]}, "run_times": {"this_property": ["The learned potential PET-OMat, first guess at the structure, which DFT may not use (4 atoms): 6 s on 4 vCPUs (AMD EPYC).", "The learned potential PET-OMat, screening and relaxations of candidate slabs, 3 runs (at most 112 atoms): from 20 s (1 face) to 2.2 min (12 faces) on 16 vCPUs (AMD EPYC), summing to 2.9 min.", "r²SCAN relaxation in a fixed cell, 5 runs (cell with vacuum): from 19 s (12 atoms, 96 k-points, 4 steps) to 1.9 min (24 atoms, 48 k-points, 10 steps) on 16 vCPUs (Intel Xeon), summing to 4.8 min.", "r²SCAN single point, 7 runs: from 19 s (12 atoms, 204 k-points, cell with vacuum) to 1.8 min (24 atoms, 99 k-points, cell with vacuum) on 16 vCPUs (Intel Xeon), summing to 5.0 min.", "r²SCAN single point, 3 runs (4 atoms): from 30 s (2,618 k-points) to 48 s (2,592 k-points) on 4 vCPUs (Intel Xeon), summing to 1.8 min.", "Together these used 3.5 vCPU-hours.", "These runs were for 5 cuts of its faces together."]}}